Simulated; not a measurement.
{"series": "H on O in α-Ga₂O₃", "what_changes": "the dopant's concentration, and with it the shape of its ordered array", "about": "These values are gathered from the members' own records, and the series may have further members that aren't given here. A pair of members is compared in the methods that have both. The methods disagree on it if two put it in opposite orders, each by more than any stated margin, and it's otherwise too close to tell if one is within that margin. Signs are counted likewise. A percentage is null where the mean size is within the margin. Agreement between methods doesn't show that they're right.", "quantities": [{"quantity": "free electrons for each dopant, with holes negative", "methods_and_checks": ["Plane-wave PAW calculations in VASP 6.6.1 (our patched build) of ordered supercells with the undoped lattice, on r²SCAN's structures (with rVV10 in a layered host), with no spin–orbit coupling. Our own script unfolds their bands onto the host's."], "members": [{"member": "1.04% of the O sites (6.5×10²⁰ cm⁻³)", "note": "In r²SCAN, TASK and LAK its effect on the Fermi level is uncertain.", "r²SCAN": 1.0, "TASK": 1.0, "LAK": 1.0}, {"member": "2.08% of the O sites (1.3×10²¹ cm⁻³)", "note": "In HSE06, r²SCAN, TASK and LAK its effect on the Fermi level is uncertain. In HSE06, r²SCAN, TASK and LAK it mixes so much with the band that its mass is rough.", "HSE06": 1.0, "r²SCAN": 1.0, "TASK": 1.0, "LAK": 1.0}, {"member": "4.17% of the O sites (2.6×10²¹ cm⁻³)", "note": "In HSE06, r²SCAN, TASK and LAK its carriers are neither clearly free nor clearly bound."}], "agreement": {"margin": 0.15, "all methods": {"on_each_member's_sign": {"agree": 2, "disagree": 0}, "on_each_pair's_order": {"agree": 0, "disagree": 0, "too_close_to_tell": 1}}, "TASK against r²SCAN": {"on_each_member's_sign": {"agree": 2, "disagree": 0}, "on_each_pair's_order": {"agree": 0, "disagree": 0, "too_close_to_tell": 1}, "mean_difference": 0.0, "mean_absolute_difference_as_percent_of_the_mean_size": 0.0, "mean_absolute_difference_in_changes_between_members_as_percent_of_their_mean_size": null}, "LAK against r²SCAN": {"on_each_member's_sign": {"agree": 2, "disagree": 0}, "on_each_pair's_order": {"agree": 0, "disagree": 0, "too_close_to_tell": 1}, "mean_difference": 0.0, "mean_absolute_difference_as_percent_of_the_mean_size": 0.0, "mean_absolute_difference_in_changes_between_members_as_percent_of_their_mean_size": null}}}, {"quantity": "the change in the gap between the host's band edges, at the undoped lattice, in eV", "methods_and_checks": ["Plane-wave PAW calculations in VASP 6.6.1 (our patched build) of ordered supercells with the undoped lattice, on r²SCAN's structures (with rVV10 in a layered host), with no spin–orbit coupling. Our own script unfolds their bands onto the host's. None of these functionals has the carriers' dynamical screening, which narrows a real doped crystal's gap, and only the hybrid has part of their exchange. The gap's narrowing by carriers missed our check: for Si in β-Ga₂O₃ and Zn in GaAs, HSE06 gave only about 12% of that inferred from measurements, and the meta-GGAs about 5%. For 11 isovalent dopants in tetrahedral hosts and In₂O₃, HSE06's change of gap, with the lattice free, always had the measured sign, and a median error of 0.02 eV, or 18% (15 to 34% in the meta-GGAs). It missed our check on the differences between one host's dopants. The array's shape matters. For 147 dopants in two shapes of cell, scaled to one concentration, r²SCAN's change of gap differed by a median of 0.012 eV (28% of it), and for one in ten by over 0.04 eV, or more than its own size. The edges are the host's own, at 0.45 of the way from Γ to X and at Γ, and each is the mean of any states that the dopant splits, at one k-point of the cell. Its own states, a split-off one or another valley may lie further into the gap."], "members": [{"member": "1.04% of the O sites (6.5×10²⁰ cm⁻³)", "note": "In r²SCAN, TASK and LAK its effect on the Fermi level is uncertain.", "r²SCAN": 0.089, "TASK": 0.066, "LAK": 0.083}, {"member": "2.08% of the O sites (1.3×10²¹ cm⁻³)", "note": "In HSE06, r²SCAN, TASK and LAK its effect on the Fermi level is uncertain. In HSE06, r²SCAN, TASK and LAK it mixes so much with the band that its mass is rough.", "HSE06": 0.086, "r²SCAN": 0.189, "TASK": 0.144, "LAK": 0.177}, {"member": "4.17% of the O sites (2.6×10²¹ cm⁻³)", "note": "In HSE06, r²SCAN, TASK and LAK its carriers are neither clearly free nor clearly bound.", "HSE06": 0.262, "r²SCAN": 0.401, "TASK": 0.331, "LAK": 0.379}], "agreement": {"margin": 0.01, "all methods": {"on_each_member's_sign": {"agree": 3, "disagree": 0}, "on_each_pair's_order": {"agree": 3, "disagree": 0}}, "TASK against r²SCAN": {"on_each_member's_sign": {"agree": 3, "disagree": 0}, "on_each_pair's_order": {"agree": 3, "disagree": 0}, "mean_difference": -0.046, "mean_absolute_difference_as_percent_of_the_mean_size": 20.3, "mean_absolute_difference_in_changes_between_members_as_percent_of_their_mean_size": 15.1}, "LAK against r²SCAN": {"on_each_member's_sign": {"agree": 3, "disagree": 0}, "on_each_pair's_order": {"agree": 3, "disagree": 0}, "mean_difference": -0.0133, "mean_absolute_difference_as_percent_of_the_mean_size": 5.9, "mean_absolute_difference_in_changes_between_members_as_percent_of_their_mean_size": 5.1}, "HSE06 against r²SCAN": {"on_each_member's_sign": {"agree": 2, "disagree": 0}, "on_each_pair's_order": {"agree": 1, "disagree": 0}, "mean_difference": -0.121, "mean_absolute_difference_as_percent_of_the_mean_size": 41.0, "mean_absolute_difference_in_changes_between_members_as_percent_of_their_mean_size": 17.0}}}, {"quantity": "the change in the gap once the lattice is free, in eV", "methods_and_checks": ["Plane-wave PAW calculations in VASP 6.6.1 (our patched build) of ordered supercells with the undoped lattice, on r²SCAN's structures (with rVV10 in a layered host), with no spin–orbit coupling. Our own script unfolds their bands onto the host's. None of these functionals has the carriers' dynamical screening, which narrows a real doped crystal's gap, and only the hybrid has part of their exchange. The gap's narrowing by carriers missed our check: for Si in β-Ga₂O₃ and Zn in GaAs, HSE06 gave only about 12% of that inferred from measurements, and the meta-GGAs about 5%. For 11 isovalent dopants in tetrahedral hosts and In₂O₃, HSE06's change of gap, with the lattice free, always had the measured sign, and a median error of 0.02 eV, or 18% (15 to 34% in the meta-GGAs). It missed our check on the differences between one host's dopants. The array's shape matters. For 147 dopants in two shapes of cell, scaled to one concentration, r²SCAN's change of gap differed by a median of 0.012 eV (28% of it), and for one in ten by over 0.04 eV, or more than its own size. The edges are the host's own, at 0.45 of the way from Γ to X and at Γ, and each is the mean of any states that the dopant splits, at one k-point of the cell. Its own states, a split-off one or another valley may lie further into the gap. To that is added the undoped host's change of gap, in r²SCAN, under the strain that would free the doped cell."], "members": [{"member": "1.04% of the O sites (6.5×10²⁰ cm⁻³)", "note": "In r²SCAN, TASK and LAK its effect on the Fermi level is uncertain.", "r²SCAN": 0.042, "TASK": 0.019, "LAK": 0.036}, {"member": "2.08% of the O sites (1.3×10²¹ cm⁻³)", "note": "In HSE06, r²SCAN, TASK and LAK its effect on the Fermi level is uncertain. In HSE06, r²SCAN, TASK and LAK it mixes so much with the band that its mass is rough.", "HSE06": -0.004, "r²SCAN": 0.099, "TASK": 0.054, "LAK": 0.087}, {"member": "4.17% of the O sites (2.6×10²¹ cm⁻³)", "note": "In HSE06, r²SCAN, TASK and LAK its carriers are neither clearly free nor clearly bound.", "HSE06": 0.114, "r²SCAN": 0.252, "TASK": 0.183, "LAK": 0.231}], "agreement": {"margin": 0.01, "all methods": {"on_each_member's_sign": {"agree": 2, "disagree": 0, "too_close_to_tell": 1}, "on_each_pair's_order": {"agree": 3, "disagree": 0}}, "TASK against r²SCAN": {"on_each_member's_sign": {"agree": 3, "disagree": 0}, "on_each_pair's_order": {"agree": 3, "disagree": 0}, "mean_difference": -0.0457, "mean_absolute_difference_as_percent_of_the_mean_size": 34.9, "mean_absolute_difference_in_changes_between_members_as_percent_of_their_mean_size": 21.9}, "LAK against r²SCAN": {"on_each_member's_sign": {"agree": 3, "disagree": 0}, "on_each_pair's_order": {"agree": 3, "disagree": 0}, "mean_difference": -0.013, "mean_absolute_difference_as_percent_of_the_mean_size": 9.9, "mean_absolute_difference_in_changes_between_members_as_percent_of_their_mean_size": 7.1}, "HSE06 against r²SCAN": {"on_each_member's_sign": {"agree": 1, "disagree": 0, "too_close_to_tell": 1}, "on_each_pair's_order": {"agree": 1, "disagree": 0}, "mean_difference": -0.121, "mean_absolute_difference_as_percent_of_the_mean_size": 68.7, "mean_absolute_difference_in_changes_between_members_as_percent_of_their_mean_size": 22.9}}}, {"quantity": "the Fermi level's depth into the conduction band, in eV", "methods_and_checks": ["Plane-wave PAW calculations in VASP 6.6.1 (our patched build) of ordered supercells with the undoped lattice, on r²SCAN's structures (with rVV10 in a layered host), with no spin–orbit coupling. Our own script unfolds their bands onto the host's. The rise of the absorption edge, or of the Fermi level over the valence edge, missed our check: for 10 donors in oxides and GaN, HSE06's was always above the measured one, by a median of 0.24 eV, or 82%, and the meta-GGAs' by 0.23 to 0.29 eV. It had the right order in 39 of the 41 pairs of one lab's samples that differ by over 0.05 eV. Between two shapes of cell, for 120 donors and acceptors in r²SCAN, the dopant's effect on the Fermi level differed by a median of 0.006 eV (2% of its depth), and for one in ten by over 0.04 eV (9%). Its effect on the mass differed by under 4% of the mass for nine in ten."], "members": [{"member": "1.04% of the O sites (6.5×10²⁰ cm⁻³)", "note": "In r²SCAN, TASK and LAK its effect on the Fermi level is uncertain.", "r²SCAN": 0.804, "TASK": 0.737, "LAK": 0.786}, {"member": "2.08% of the O sites (1.3×10²¹ cm⁻³)", "note": "In HSE06, r²SCAN, TASK and LAK its effect on the Fermi level is uncertain. In HSE06, r²SCAN, TASK and LAK it mixes so much with the band that its mass is rough.", "HSE06": 0.964, "r²SCAN": 0.913, "TASK": 0.788, "LAK": 0.89}], "agreement": {"margin": 0.03, "all methods": {"on_each_member's_sign": {"agree": 2, "disagree": 0}, "on_each_pair's_order": {"agree": 1, "disagree": 0}}, "TASK against r²SCAN": {"on_each_member's_sign": {"agree": 2, "disagree": 0}, "on_each_pair's_order": {"agree": 1, "disagree": 0}, "mean_difference": -0.096, "mean_absolute_difference_as_percent_of_the_mean_size": 11.2, "mean_absolute_difference_in_changes_between_members_as_percent_of_their_mean_size": 53.2}, "LAK against r²SCAN": {"on_each_member's_sign": {"agree": 2, "disagree": 0}, "on_each_pair's_order": {"agree": 1, "disagree": 0}, "mean_difference": -0.0205, "mean_absolute_difference_as_percent_of_the_mean_size": 2.4, "mean_absolute_difference_in_changes_between_members_as_percent_of_their_mean_size": 4.6}}}, {"quantity": "the electrons' optical mass, in free electron masses", "methods_and_checks": ["Plane-wave PAW calculations in VASP 6.6.1 (our patched build) of ordered supercells with the undoped lattice, on r²SCAN's structures (with rVV10 in a layered host), with no spin–orbit coupling. Our own script unfolds their bands onto the host's. The masses missed our check against measured plasma energies: for 10 pairs of host and dopant, HSE06's median error was 32%, and the meta-GGAs' 19 to 34%. In HSE06, Mo in In₂O₃ got no mass, and counts as a miss. P in Ge was within 1%, Sn in In₂O₃ about 10% too light, C in GaAs 45% too heavy, and Nb in SrTiO₃ 65% too light. Two labs' masses for Al in ZnO themselves differ by a factor of 1.8. Between two shapes of cell, for 120 donors and acceptors in r²SCAN, the dopant's effect on the Fermi level differed by a median of 0.006 eV (2% of its depth), and for one in ten by over 0.04 eV (9%). Its effect on the mass differed by under 4% of the mass for nine in ten."], "members": [{"member": "1.04% of the O sites (6.5×10²⁰ cm⁻³)", "note": "In r²SCAN, TASK and LAK its effect on the Fermi level is uncertain.", "r²SCAN": 0.411, "TASK": 0.45, "LAK": 0.417}, {"member": "2.08% of the O sites (1.3×10²¹ cm⁻³)", "note": "In HSE06, r²SCAN, TASK and LAK its effect on the Fermi level is uncertain. In HSE06, r²SCAN, TASK and LAK it mixes so much with the band that its mass is rough.", "HSE06": 0.595, "r²SCAN": 0.657, "TASK": 0.794, "LAK": 0.675}], "agreement": {"margin": 0.05, "all methods": {"on_each_member's_sign": {"agree": 2, "disagree": 0}, "on_each_pair's_order": {"agree": 1, "disagree": 0}}, "TASK against r²SCAN": {"on_each_member's_sign": {"agree": 2, "disagree": 0}, "on_each_pair's_order": {"agree": 1, "disagree": 0}, "mean_difference": 0.088, "mean_absolute_difference_as_percent_of_the_mean_size": 16.5, "mean_absolute_difference_in_changes_between_members_as_percent_of_their_mean_size": 39.8}, "LAK against r²SCAN": {"on_each_member's_sign": {"agree": 2, "disagree": 0}, "on_each_pair's_order": {"agree": 1, "disagree": 0}, "mean_difference": 0.012, "mean_absolute_difference_as_percent_of_the_mean_size": 2.2, "mean_absolute_difference_in_changes_between_members_as_percent_of_their_mean_size": 4.9}}}, {"quantity": "the electrons' optical mass over that of the undoped host's rigid bands with as many, less one, in %", "methods_and_checks": ["Plane-wave PAW calculations in VASP 6.6.1 (our patched build) of ordered supercells with the undoped lattice, on r²SCAN's structures (with rVV10 in a layered host), with no spin–orbit coupling. Our own script unfolds their bands onto the host's. Between two shapes of cell, for 120 donors and acceptors in r²SCAN, the dopant's effect on the Fermi level differed by a median of 0.006 eV (2% of its depth), and for one in ten by over 0.04 eV (9%). Its effect on the mass differed by under 4% of the mass for nine in ten."], "members": [{"member": "1.04% of the O sites (6.5×10²⁰ cm⁻³)", "note": "In r²SCAN, TASK and LAK its effect on the Fermi level is uncertain.", "r²SCAN": 10.0, "TASK": 16.0, "LAK": 11.0}, {"member": "2.08% of the O sites (1.3×10²¹ cm⁻³)", "note": "In HSE06, r²SCAN, TASK and LAK its effect on the Fermi level is uncertain. In HSE06, r²SCAN, TASK and LAK it mixes so much with the band that its mass is rough.", "HSE06": 41.0, "r²SCAN": 50.0, "TASK": 78.0, "LAK": 54.0}], "agreement": {"margin": 8.0, "all methods": {"on_each_member's_sign": {"agree": 2, "disagree": 0}, "on_each_pair's_order": {"agree": 1, "disagree": 0}}, "TASK against r²SCAN": {"on_each_member's_sign": {"agree": 2, "disagree": 0}, "on_each_pair's_order": {"agree": 1, "disagree": 0}, "mean_difference": 17.0, "mean_absolute_difference_as_percent_of_the_mean_size": 56.7, "mean_absolute_difference_in_changes_between_members_as_percent_of_their_mean_size": 55.0}, "LAK against r²SCAN": {"on_each_member's_sign": {"agree": 2, "disagree": 0}, "on_each_pair's_order": {"agree": 1, "disagree": 0}, "mean_difference": 2.5, "mean_absolute_difference_as_percent_of_the_mean_size": 8.3, "mean_absolute_difference_in_changes_between_members_as_percent_of_their_mean_size": 7.5}}}, {"quantity": "the lattice's mean linear strain over the dopants' density, in Å³", "methods_and_checks": ["r²SCAN in VASP 6.6.1 (our patched build): the stress of an ordered supercell, relaxed at the undoped lattice, over the host's stiffness. Against measured lattices, for 17 dopants in Si, Ge, diamond, GaAs, GaSb and two oxides, the median error in the strain over the dopants' density was 0.25 Å³, or 9%, with every sign right, which passed our check. In those oxides, Nb's in SrTiO₃ was 1% too large, and Sn's in In₂O₃ 37% too small. It has no layered host."], "members": [{"member": "1.04% of the O sites (6.5×10²⁰ cm⁻³)", "note": "In r²SCAN, TASK and LAK its effect on the Fermi level is uncertain.", "r²SCAN": 2.16}, {"member": "2.08% of the O sites (1.3×10²¹ cm⁻³)", "note": "In HSE06, r²SCAN, TASK and LAK its effect on the Fermi level is uncertain. In HSE06, r²SCAN, TASK and LAK it mixes so much with the band that its mass is rough.", "r²SCAN": 2.05}, {"member": "4.17% of the O sites (2.6×10²¹ cm⁻³)", "note": "In HSE06, r²SCAN, TASK and LAK its carriers are neither clearly free nor clearly bound.", "r²SCAN": 1.71}]}]}